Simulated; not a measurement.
{"formula": "C8H10N14O4", "space_group": "P-1", "property": "relaxed structure and formation energy", "method": {"name": "r²SCAN+rVV10", "program": "dft", "known_error": "On molecular and organic crystals with hydrogen in our tests, none with a Hubbard U, it put 14 formation energies 0.1 eV per atom below their measured enthalpies, and made volumes 5% too small, on average. Its competing phases and elements may have used any of our builds. Put on one zero, their energies agreed within 0.13 meV per atom in nine of ten, but about one magnetic run in fifty ended in another state."}, "notes": ["The hull is built from a list of measured and predicted phases of these elements, in the same method. Most of those were relaxed by a learned potential and then loosely by DFT, which in a few left the potential's cell as it was.", "The formation energy leaves out zero-point energy, which matters with so much hydrogen, and in our tests those of compounds rich in N–H bonds lay 0.06 to 0.19 eV per atom below their measured enthalpies.", "The cohesive energy is relative to free atoms, and not to free molecules.", "An organic compound can lie far above the hull and still keep, since its bonds change only over high barriers.", "The groups are judged by their atoms' distances, and leave out bonds to metals.", "A label such as C1 counts that element's sites, in the structure's order.", "The formation energy is relative to graphite, H₂ molecules, O₂ molecules and N₂ molecules.", "Our list of phases has no other structure of this formula, so none was compared.", "In a crystal of molecules, the gap in r²SCAN+rVV10 was typically 35 to 45% narrower than by G₀W₀ in our tests."], "values": {"formation_energy_eV_per_atom": 0.045, "energy_above_hull_meV_per_atom": 472, "cohesive_energy_eV_per_atom": 4.5, "band_gap_eV": 2.1, "gap_is_direct": false, "least_direct_gap_eV": 2.32, "density_g_per_cm3": 1.78, "volume_Å3_per_atom": 9.48, "magnetic_order": "none", "covalent_groups_of_non_metals_per_formula_unit": {"C2H4N4": 2, "C4H2N6O4": 1}, "dimensions_of_bonding": 0, "is_polar": false, "nearest_neighbours_Å": {"H–N": 1.02, "C–H": 1.08, "O–N": 1.23, "C–N": 1.31}, "neighbours": {"C1 and C4": "1 H at 1.08 to 1.09 Å and 2 N at 1.31 to 1.36 Å (N–C–N 109 to 110°)", "C2": "1 N at 1.35 Å and 2 C at 1.39 and 1.40 Å", "C3": "2 N at 1.34 and 1.41 Å and 1 C at 1.40 Å", "H1": "1 N at 1.02 Å, facing 1 N at 2.40 Å (N–H···N 136°)", "H2 and H5": "1 C at 1.08 to 1.09 Å", "H3": "1 N at 1.08 Å, facing 1 N at 1.61 Å (N–H···N 179°)", "H4": "1 N at 1.02 Å, facing 1 N at 2.24 Å (N–H···N 155°)", "O1 and O2": "1 N at 1.23 Å", "N1": "2 H at 1.02 Å (108° apart) and 1 N at 1.40 Å", "N2": "2 C at 1.35 and 1.36 Å and 1 N at 1.40 Å", "N3": "1 H at 1.08 Å, 1 N at 1.33 Å and 1 C at 1.35 Å (N–N–C 111°)", "N4, N5 and N6": "1 C at 1.31 to 1.34 Å and 1 N at 1.33 to 1.37 Å (C–N–N 107 to 108°)", "N7": "2 O at 1.23 Å (125° apart) and 1 C at 1.41 Å"}, "lowest_mixture_of_other_formulas": [{"formula": "NH4CH2O2N", "space_group": "Ibam", "share_of_atoms": 0.382, "formation_energy_eV_per_atom": -0.731, "structure_is_from": "the Materials Project"}, {"formula": "N2", "space_group": "P4_2/mnm", "share_of_atoms": 0.306, "formation_energy_eV_per_atom": -0.047, "structure_is_from": "the Materials Project"}, {"formula": "C", "share_of_atoms": 0.174}, {"formula": "NH4HCO3", "space_group": "Pccn", "share_of_atoms": 0.139, "formation_energy_eV_per_atom": -0.965, "structure_is_from": "the Materials Project"}], "energy_above_that_mixture_meV_per_atom": 472}, "measured": ["Measured at 150 K: a = 5.421 Å, b = 6.797 Å, c = 10.530 Å, α = 82.82°, β = 77.87° and γ = 71.33° (Chem.Commun., 2015; COD 7117022). The relaxed volume is 4.8% smaller. In the measured cell, the relaxed fractional coordinates put every atom but H within 0.05 Å of its measured place, and every H within 0.23 Å. A measured place of H is often rough, above all where it was found with X-rays, which hardly see H and put it too near the atom that it is bonded to.", "Measured: volume 9.96 Å³/atom (150 K, diffraction)."], "structure": {"cell": {"a": 5.385, "b": 6.508, "c": 10.47, "alpha": 83.05, "beta": 77.88, "gamma": 72.41}, "sites": [["C", "2i", 0.0295, 0.2342, 0.0168], ["C", "2i", 0.0418, 0.9385, 0.5548], ["C", "2i", 0.3099, 0.8347, 0.5096], ["C", "2i", 0.3973, 0.2902, 0.9108], ["H", "2i", 0.0337, 0.5186, 0.2328], ["H", "2i", 0.1716, 0.7787, 0.9615], ["H", "2i", 0.1763, 0.1008, 0.2463], ["H", "2i", 0.1973, 0.2678, 0.7068], ["H", "2i", 0.456, 0.6725, 0.1684], ["O", "2i", 0.2776, 0.3877, 0.4747], ["O", "2i", 0.4092, 0.6563, 0.6983], ["N", "2i", 0.0442, 0.3188, 0.7824], ["N", "2i", 0.1541, 0.284, 0.8961], ["N", "2i", 0.1676, 0.0291, 0.345], ["N", "2i", 0.1879, 0.212, 0.1005], ["N", "2i", 0.3819, 0.8917, 0.3833], ["N", "2i", 0.4223, 0.2454, 0.0334], ["N", "2i", 0.4934, 0.6917, 0.5813]], "relaxed_in": "r²SCAN+rVV10", "before_relaxation": {"source": "a measured one from the Crystallography Open Database", "space_group": "P-1", "cell": {"a": 5.421, "b": 6.797, "c": 10.53, "alpha": 82.82, "beta": 77.87, "gamma": 71.33}, "sites": [["C", "2i", 0.0323, 0.2337, 0.0172], ["C", "2i", 0.0412, 0.9389, 0.5537], ["C", "2i", 0.3091, 0.8368, 0.509], ["C", "2i", 0.3915, 0.2927, 0.912], ["H", "2i", 0.02, 0.541, 0.2303], ["H", "2i", 0.1394, 0.7829, 0.9621], ["H", "2i", 0.1642, 0.0923, 0.2678], ["H", "2i", 0.165, 0.274, 0.7183], ["H", "2i", 0.4808, 0.6735, 0.1564], ["O", "2i", 0.2783, 0.3871, 0.4741], ["O", "2i", 0.4066, 0.6567, 0.6964], ["N", "2i", 0.0353, 0.3225, 0.785], ["N", "2i", 0.1507, 0.2857, 0.8979], ["N", "2i", 0.1687, 0.0307, 0.3463], ["N", "2i", 0.19, 0.2096, 0.1005], ["N", "2i", 0.3844, 0.893, 0.3846], ["N", "2i", 0.4222, 0.2465, 0.0327], ["N", "2i", 0.4931, 0.6922, 0.5809]]}}, "notes_on_the_results": {"notes": ["DFT reaches this structure both by itself and after a learned potential has taken the relaxation's first steps. No distortion of lower symmetry was looked for, except any that an order of spins or orbitals brings, so the crystal may be unstable against one.", "The strongest bonds, judged by their lengths, form separate C₄H₂O₄N₆ and C₂H₄N₄ groups, and the shortest contact between those is H–N at 1.61 Å. Between atoms other than H it is N–N at 2.68 Å.", "No moments survive from a start with parallel spins.", "The band gap is indirect, from the zone-boundary point k = (0, 0.5, 0.5) to the zone-boundary point k = (0.5, 0, 0). The least direct gap lies at the zone-boundary point k = (0.5, 0, 0). Here k is in the reciprocal axes of the conventional cell."]}, "run_times": {"relaxation_and_ground_state": ["The learned potential PET-MAD, first guess at the structure, which DFT may not use (36 atoms): 27 s on 4 vCPUs (AMD EPYC).", "r²SCAN+rVV10 single point, 2 runs (36 atoms, spin-polarised): 8 s (30 k-points) and 11 s (32 k-points) on 16 vCPUs (AMD EPYC).", "r²SCAN+rVV10 relaxation, 5 runs (36 atoms): from 8 s (32 k-points, 2 steps) to 26 s (30 k-points, 16 steps) on 16 vCPUs (AMD EPYC), summing to 85 s.", "r²SCAN+rVV10 single point with band energies, 2 runs (36 atoms, 32 k-points): 11 s (bands at 60 k-points) and 15 s (bands at 107 k-points) on 16 vCPUs (AMD EPYC).", "Together these used 36 vCPU-minutes."]}}